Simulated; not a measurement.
{"formula": "ThP2O7", "space_group": "Pa-3", "property": "Seebeck coefficient against doping and temperature", "of": {"carriers": "holes"}, "method": {"name": "Boltzmann equation at a constant relaxation time, on r²SCAN's bands with spin–orbit coupling", "program": "The DFT code and BoltzTraP2 26.3.1", "known_error": "In our only tests with gaps over 1 eV in r²SCAN, on three oxides and TiCoSb, whose gaps reach 2.2 eV, it fell short of all 14 measured coefficients, typically by a third. Our checks add no k-points between the lines that a note describes, so a value can occasionally be off by several times what they show, above all where many bands cross near an edge, as in a supercell."}, "notes": ["Each mass is that of one parabolic band with as many holes and the same conductivity or Seebeck coefficient.", "While one sign of carrier conducts, the coefficient depends on how the relaxation time changes with energy, and not on its length. The second set of values has scattering in proportion to the density of states, which in doped crystals missed measurements by more, nearly always falling short, and sometimes had the wrong sign.", "Doping only moves the Fermi level in the static crystal's bands, which is crude at 10²¹ per cm³. Phonon drag and polarons are left out, and whether the crystal can be so doped or so heated isn't calculated.", "The remaining notes are on the crystal's structure and ground state.", "A real form can lie above another if it is made at high pressure or temperature. DFT can also misrank two forms, as r²SCAN puts rutile above anatase, and hcp Co above bcc.", "The gap in r²SCAN is typically 20 to 30% too narrow, by our tests."], "caution": "Some of these results are doubtful; see the notes after them.", "values": {"net_doping_per_cm3": [1e+18, 1e+19, 1e+20, 1e+21], "seebeck_coefficient_microvolt_per_K": {"300 K": [795, 596, 398, 197], "600 K": [833, 635, 436, 236], "900 K": [865, 666, 468, 269]}, "seebeck_coefficient_with_scattering_by_density_of_states_microvolt_per_K": {"300 K": [810, 612, 413, 218], "600 K": [851, 653, 454, 254], "900 K": [880, 681, 483, 284]}, "conductivity_over_relaxation_time_1e18_per_ohm_m_s": {"300 K": [0.0019, 0.019, 0.19, 1.8], "600 K": [0.0012, 0.012, 0.12, 1.2], "900 K": [0.00094, 0.0094, 0.093, 0.89]}, "fermi_level_below_the_valence_band_top_eV": {"300 K": [-0.2, -0.14, -0.08, -0.02], "600 K": [-0.43, -0.32, -0.2, -0.07], "900 K": [-0.68, -0.5, -0.32, -0.14]}, "conductivity_mass_in_electron_masses": {"300 K": [15, 15, 15, 16], "600 K": [23, 23, 23, 24], "900 K": [30, 30, 30, 32]}, "seebeck_mass_in_electron_masses": {"300 K": [10, 10, 10, 9.3], "600 K": [6.9, 6.9, 6.9, 6.5], "900 K": [5.9, 5.9, 5.9, 5.7]}, "highest_power_factor_over_relaxation_time_1e10_W_per_m_K2_s": {"300 K": 6.8, "600 K": 6.5, "900 K": 6.5}, "doping_at_that_power_factor_per_cm3": {"300 K": 1e+21, "600 K": 1e+21, "900 K": 1e+21}, "seebeck_coefficient_at_that_power_factor_microvolt_per_K": {"300 K": 197, "600 K": 236, "900 K": 269}, "gap_of_these_bands_eV": 6.07}, "structure": {"cell": {"a": 8.983}, "sites": [["Th", "4a", 0, 0, 0], ["P", "8c", 0.3988, 0.3988, 0.3988], ["O", "4b", 0.5, 0.5, 0.5], ["O", "24d", 0.0557, 0.7392, 0.4291]], "relaxed_in": "r²SCAN", "starting_structure": "a calculated one from the Materials Project"}, "ground_state": {"method": "r²SCAN", "program": "dft", "energy_above_hull_meV_per_atom": 19, "magnetic_order": "none"}, "notes_on_the_results": {"notes": ["The holes are so heavy that they may hop rather than move in bands, which the calculation assumes.", "The bands have a gap of 6.07 eV, against a gap of 6.08 eV without spin–orbit coupling. r²SCAN puts empty f bands too low and filled ones too high, so these results would be unreliable if the narrow f bands of Th lay near a band edge, which this calculation doesn't tell.", "Within 0.3 eV of their top, the valence bands have maxima at X (3 valleys, shared by 2 bands), at M (one valley, 0.04 eV lower), at M (3 valleys, 0.07 eV lower), at Γ (one valley, 0.15 eV lower) and further off at other points. Valleys with a barrier of under 15 meV between them count as one. Where two bands cross, the interpolation can make the crossing look like a valley.", "The sums count the calculated bands' states within 1.2 eV of the band edges, with BoltzTraP2's limit on the Fermi function's argument (fd._FD_XMAX) set to 60. For the second set, our script finds the mean squared velocity at each energy in bins of 0.005 meV, on up to eight randomly shifted k-meshes.", "BoltzTraP2 interpolated the bands from 49 k-points that symmetry leaves distinct, and misses further points near the edges by about 1 meV. The crystal's lattice planes lie up to 9.0 Å apart, so each k-point near a band edge was put on a line of 12 across the zone, at right angles to those planes. As a check, the sums were repeated with lines of half as many, with other random shifts. That changes the given tables of Seebeck coefficients and conductivities by 3% or less, with a coefficient's size taken as at least 86 μV/K and at most 500.", "The highest power factor is sought among the dopings of 10¹⁷ to 10²¹ per cm³ that give the coefficient the carriers' own sign, and leave the Fermi level within 0.5 eV of the gap. At 300, 600 and 900 K it is still rising at one of those limits.", "The remaining notes are on the crystal's structure and ground state.", "Another structure of this formula, one built by analogy with a form of UP₂O₇, in space group P2_12_12_1, lies 7 meV per atom below the crystal."]}, "run_times": {"this_property": ["r²SCAN+SOC single point with band energies, 2 runs (40 atoms, 3×3×3 k-mesh): 32 s (bands at 8 k-points) and 92 s (bands at 26 k-points) on 16 vCPUs (Intel Xeon).", "r²SCAN+SOC single point with band energies (40 atoms, 3×3×3 k-mesh, bands at 45 k-points): 3.3 min on 16 vCPUs (Intel Xeon).", "BoltzTraP2, band interpolation and Boltzmann transport, 2 runs (40 atoms, 52 bands): 27 s (49 irreducible k-points) and 29 s (24 irreducible k-points) on 4 vCPUs (AMD EPYC).", "BoltzTraP2, band interpolation and search for valleys (40 atoms, 52 bands, 10 irreducible k-points): 2 s on 4 vCPUs (AMD EPYC).", "Together these used 90 vCPU-minutes."]}}